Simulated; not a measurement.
{"formula": "BeSiN2", "space_group": "Pna2_1", "property": "pair of antisites", "of": {"defect": "Be and Si on each other's sites", "charge": 0}, "method": {"name": "r²SCAN supercell, relaxed in a fixed cell", "program": "dft", "known_error": "It wasn't checked against measurement; in seven tests a larger cell changed it by up to 0.34 eV, and may change it by more where the two atoms aren't neighbours or leave their sites."}, "notes": ["Two nearby atoms of unlike elements, from among Be and Si, were exchanged in a supercell of 128 atoms that repeats every 11.0 Å, and all atoms were relaxed in the fixed cell.", "Only the neutral defect was calculated, though in a crystal with a gap a charged one may cost less.", "The remaining notes are on the crystal's structure and ground state.", "The gap in r²SCAN is typically 20 to 30% too narrow, by our tests."], "structure": {"cell": {"a": 4.971, "b": 5.741, "c": 4.673}, "sites": [["Be", "4a", 0.083, 0.1252, 0], ["Si", "4a", 0.0851, 0.625, -0.0003], ["N", "4a", 0.0847, 0.1281, 0.3795], ["N", "4a", 0.079, 0.6221, 0.374]], "relaxed_in": "r²SCAN", "starting_structure": "a measured one from the Crystallography Open Database"}, "values": {"energy_to_exchange_two_nearby_atoms_eV": 1.82}, "ground_state": {"method": "r²SCAN", "program": "dft", "energy_above_hull_meV_per_atom": 0, "magnetic_order": "none"}, "notes_on_the_results": {"notes": ["The cheapest pair is Be–Si (2.87 Å), whose exchange takes 1.82 eV.", "The mean distance to the atoms that were nearest to each site goes from 1.77 to 1.75 Å with Si on Be's site and from 1.74 to 1.77 Å with Be on Si's site.", "The crystal's gap in r²SCAN is 5.80 eV, and the swap leaves no level deep in it, and no free electrons or holes. Its filled levels lie up to about 0.3 eV above the valence band.", "A learned potential (PET-OMat) gave DFT its first guesses, and found no other low minimum by pushing the atoms around this pair, leaving aside any in which it goes back. Also relaxed: Be–Si (2.88 Å), at the same energy; Be–Si (2.86 Å), 0.04 eV higher."]}, "run_times": {"this_property": ["The learned potential PET-OMat, relaxations of a supercell with an antisite pair (128 atoms, 3 defect positions): 46 s on 16 vCPUs (Intel Xeon).", "r²SCAN relaxation in a fixed cell, 4 runs (128 atoms, 9 k-points, 4 steps): 93 s to 2.9 min each on 16 vCPUs, summing to 8.8 min.", "r²SCAN single point, 9 runs (128 atoms): from 30 s (16 k-points) to 3.9 min (9 k-points, spin-polarised) on 16 vCPUs (AMD EPYC), summing to 18 min.", "r²SCAN single point, 2 runs (16 atoms): 5 s (72 k-points) and 7 s (128 k-points) on 4 vCPUs (AMD EPYC).", "Together these used 7.3 vCPU-hours.", "Its runs, timed or not, include those on the perfect crystal."]}}